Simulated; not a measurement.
{"formula": "Ge4TeSe3", "space_group": "R3m", "property": "point defect", "of": {"defect": "N on Te's site"}, "method": {"name": "r²SCAN+rVV10 supercell at one k-point, searched from several starting structures in PBEsol, corrected for its size, and set against HSE06's band edges", "program": "VASP 6.6.1, with our DFT code for the band edges and the permittivity, and pydefect 0.10.1 for the correction", "known_error": "Twenty-four acceptors' levels were 0.26 eV from measured ones on average, and mostly too deep; formation energies were 0.5 eV off for Schottky and Frenkel pairs, nearly all in halides, and a like calculation of neutral oxygen vacancies was 0.8 eV off."}, "notes": ["Only the nearest neighbours are listed, so longer bonds may be left out.", "The remaining notes are on the crystal's structure and ground state.", "The ground state's two gaps alone don't show whether spin–orbit coupling has inverted the bands.", "With spin–orbit coupling a gap in r²SCAN+rVV10 is usually too narrow, unless the bands are inverted, so it needn't be nearer the real one than the gap without."], "caution": "Some of these results are doubtful; see the notes after them.", "values": {"stable_charges": null, "transition_levels": null, "formation_energy_with_fermi_level_at_valence_band_top_eV": null, "formation_energy_with_fermi_level_in_mid_gap_eV": null}, "structure": {"cell": {"a": 7.955, "c": 10.702}, "sites": [["Ge", "3a", 0, 0, 0], ["Ge", "9b", 0.1599, 0.8401, 0.3338], ["Te", "3a", 0, 0, 0.5296], ["Se", "9b", 0.1672, 0.8328, 0.8763]], "relaxed_in": "r²SCAN+rVV10", "starting_structure": "an ordered model of a disordered alloy, made by putting other elements into a structure from the Materials Project or the Crystallography Open Database and relaxing it with the learned potential PET-OMat"}, "ground_state": {"method": "r²SCAN+rVV10", "program": "our DFT code", "energy_above_hull_meV_per_atom": 65, "magnetic_order": "none"}, "notes_on_the_results": {"notes": ["Charges from +1 to −1 were calculated, in a supercell of 48 atoms whose images lie 9.9 Å apart. There, at one mean-value k-point, away from Γ, VASP relaxed 23 defect structures with PBEsol, and then, with r²SCAN+rVV10, the best at each charge that the defect held. A relaxation stops, often at its first step in the second functional, once it is predicted to gain under 4 meV more in the first or 8 meV in the second, and that gain is counted. One that runs out of steps may have up to 50 meV left. The size correction (after Kumagai and Oba) uses a static permittivity of 30 to 68 by axis, from our DFT code's perturbation theory with r²SCAN. That functional gives this crystal a direct gap of only 0.25 eV, so the permittivity is a rough one, from a coarse k-mesh that avoids the points of high symmetry.", "The band edges are HSE06's, by our DFT code, 0.4 eV apart. Aligned by the mean electrostatic potential, HSE06's valence-band top lies 0.03 eV below r²SCAN+rVV10's, and its conduction-band bottom 0.11 eV above r²SCAN+rVV10's, whose gap is 0.22 eV with the supercell's settings. These values leave out spin–orbit coupling, which narrows the ground state's gap by 0.11 eV. Unless it is said below, a deep level stays put while those edges move, so its depth changes by that edge's shift.", "The defect's levels aren't settled, since at a charge of −1 the whole cell rearranged. Started from the same rearrangement, the perfect supercell gains nothing that matters in PBEsol, so the rearrangement is the defect's own, and reaches too far for this cell.", "The study goes on without counting those runs of the defect, so none of the numbers below is settled. That leaves no calculated state at a charge of −1, though one there may be stable. It may lie far lower, so any formation energy below may be far too high, and any charge beyond those that were calculated is a guess. As the Fermi level rises through the gap, the defect's charge goes from +1 to 0. (+1/0) isn't settled: at a charge of 0, not every starting structure settled in the search for a distortion that traps its electron. It isn't known whether the defect can turn negative.", "At a charge of +1, it has 3 Ge at 1.84 to 1.98 Å, where Te had 6 Ge at 2.81 to 3.04 Å, and lies 1.4 Å off the site, and 2 Ge atoms have moved 0.9 to 1.1 Å towards the defect's site.", "Formation energy, not settled: 1.69 eV with the Fermi level in mid-gap (1.51 eV at the valence-band top and 1.87 eV or less at the conduction-band bottom), under the conditions of growth that favour the defect most, with chemical potentials, counted from the elements at 0 K, of −1.03 eV for N and −0.14 eV for Te, in equilibrium with elemental Ge, N₂ gas at 1000 K and 1 bar and solid GeSe from Alexandria. These energies put the crystal 65 meV per atom above its competing phases of other formulas, so it is taken as level with them, which narrows the chemical potentials' range or fixes them.", "At a charge of +1 and −1 at least one starting structure didn't settle, or rearranged the whole cell, and is left out.", "These further numbers aren't settled. A state at a charge of −1 isn't counted, since the whole cell rearranged. If it is counted, then by r²SCAN+rVV10's own states, at +1 and −1, the charge is −1 throughout the gap. The formation energy in mid-gap is then 1.08 eV, under the conditions of growth that favour the defect most. With a calculated band mass of 0.25 free-electron masses, a hydrogen-like model would bind the electron at a charge of 0 by under 0.01 eV.", "The remaining notes are on the crystal's structure and ground state.", "In r²SCAN+rVV10, a gap as narrow as this crystal's is often half the real one, or less."]}, "run_times": {"this_property": ["Our DFT code, r²SCAN single point, 2 runs (8 atoms): 5 s (54 k-points) and 8 s (200 k-points) on 4 vCPUs (AMD EPYC).", "Our DFT code, r²SCAN single point with band energies, 5 runs (8 atoms): from 7 s (112 k-points, bands at 27 k-points) to 14 s (112 k-points, bands at 101 k-points) on 4 vCPUs (AMD EPYC), summing to 44 s.", "Our DFT code, HSE06 single point with band energies, 3 runs (8 atoms, 108 k-points, bands at 3 k-points): 64 to 75 s each on 16 vCPUs (AMD EPYC), summing to 3.5 min.", "Our DFT code, r²SCAN DFPT permittivity and Born charges with their ground state (8 atoms, 50 k-points): 2.8 min on 4 vCPUs (AMD EPYC).", "Our DFT code, r²SCAN DFPT Γ-point phonons with their ground state (8 atoms, 50 k-points): 23 s on 16 vCPUs (AMD EPYC).", "pydefect, finite-size charge corrections, 23 runs: 2 to 3 s each on 4 vCPUs, summing to 47 s.", "Its runs, timed or not, include those on the perfect crystal, and any on an element, but not those behind its hull of competing phases."]}}